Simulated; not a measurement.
{"series": "Core levels of the products of the adsorption of Si2Cl6 on metals with adsorbed O", "what_changes": "the metal, with its usual cover of O", "about": "These values are gathered from the members' own records, and the series may have further members that aren't given here. A pair of members is compared in the methods that have both. The methods disagree on it if two put it in opposite orders, each by more than any stated margin, and it's otherwise too close to tell if one is within that margin. Signs are counted likewise. A percentage is null where the mean size is within the margin. Agreement between methods doesn't show that they're right.", "quantities": [{"quantity": "Si 2p3/2 binding energy from the Fermi level, in eV", "methods_and_checks": ["Plane-wave PAW DFT in VASP 6.6.1, as the difference of total energies with and without a core hole, corrected on a surface for the hole's periodic images. Each functional takes the same structure, which r²SCAN+rVV10 in our DFT code relaxed, mostly from a learned potential's proposal. Each element's binding energies are tied to one measured line, so the functionals' agreement on their size shows little, and it's their changes between members that test them. The runs have a frozen core, and on our test molecules r²SCAN's 2p shifts of Al, Si, P and S were on average 6 to 7% larger than all-electron PySCF's, by up to 0.6 eV, and some metals' were off by as large a share or more. A small shift whose initial- and final-state parts nearly cancel can be off by a larger one. A member with unlike atoms of an element gives the sort that its note names. Unless the quantity names an element, that atom can be of another element from one member to the next, as the one that binds comes first. Outside metals each face has its own zero, its vacuum level, so a change of binding energy between faces includes that of their potentials, and spectra wouldn't show it as it stands. Members can differ in their site and coverage, and their own records have the known errors."], "members": [{"member": "Mo(110), with half a layer of O in threefold hollows (2×1)", "note": "2p3/2 of Si in Cl4Si2, bonded to 2 Cl and Si, and to O of the surface; its sort is unchecked against measurements", "r²SCAN": 102.58, "RPBE": 102.44, "PBEsol": 102.42}, {"member": "Ru(0001), with a quarter layer of O in hcp hollows (2×2)", "note": "2p3/2 of Si in Cl4Si2, bonded to 2 Cl and Si, and to 2 Ru of the surface; its sort is unchecked against measurements", "r²SCAN": 100.59, "RPBE": 100.59, "PBEsol": 100.65}, {"member": "Ir(111), with a quarter layer of O in fcc hollows (2×2)", "note": "2p3/2 of Si in Cl2Si, bonded to 2 Cl, and to O and Ir of the surface; its sort is unchecked against measurements", "r²SCAN": 101.47, "RPBE": 101.42, "PBEsol": 101.42}], "agreement": {"margin": 0.1, "all methods": {"on_each_member's_sign": {"agree": 3, "disagree": 0}, "on_each_pair's_order": {"agree": 3, "disagree": 0}}, "RPBE against r²SCAN": {"on_each_member's_sign": {"agree": 3, "disagree": 0}, "on_each_pair's_order": {"agree": 3, "disagree": 0}, "mean_difference": -0.0633, "mean_absolute_difference_as_percent_of_the_mean_size": 0.1, "mean_absolute_difference_in_changes_between_members_as_percent_of_their_mean_size": 7.0}, "PBEsol against r²SCAN": {"on_each_member's_sign": {"agree": 3, "disagree": 0}, "on_each_pair's_order": {"agree": 3, "disagree": 0}, "mean_difference": -0.05, "mean_absolute_difference_as_percent_of_the_mean_size": 0.1, "mean_absolute_difference_in_changes_between_members_as_percent_of_their_mean_size": 11.1}}}, {"quantity": "shift from free Si2Cl6's Si bonded to 3 Cl and Si, in eV", "methods_and_checks": ["Plane-wave PAW DFT in VASP 6.6.1, as the difference of total energies with and without a core hole, corrected on a surface for the hole's periodic images. Each functional takes the same structure, which r²SCAN+rVV10 in our DFT code relaxed, mostly from a learned potential's proposal. Each element's binding energies are tied to one measured line, so the functionals' agreement on their size shows little, and it's their changes between members that test them. The runs have a frozen core, and on our test molecules r²SCAN's 2p shifts of Al, Si, P and S were on average 6 to 7% larger than all-electron PySCF's, by up to 0.6 eV, and some metals' were off by as large a share or more. A small shift whose initial- and final-state parts nearly cancel can be off by a larger one. A member with unlike atoms of an element gives the sort that its note names. Unless the quantity names an element, that atom can be of another element from one member to the next, as the one that binds comes first. Outside metals each face has its own zero, its vacuum level, so a change of binding energy between faces includes that of their potentials, and spectra wouldn't show it as it stands. Members can differ in their site and coverage, and their own records have the known errors."], "members": [{"member": "Mo(110), with half a layer of O in threefold hollows (2×1)", "note": "2p3/2 of Si in Cl4Si2, bonded to 2 Cl and Si, and to O of the surface; counted from free Si2Cl6's Si bonded to 3 Cl and Si; its sort is unchecked against measurements", "r²SCAN": -1.51, "RPBE": -1.61, "PBEsol": -1.47}, {"member": "Ru(0001), with a quarter layer of O in hcp hollows (2×2)", "note": "2p3/2 of Si in Cl4Si2, bonded to 2 Cl and Si, and to 2 Ru of the surface; counted from free Si2Cl6's Si bonded to 3 Cl and Si; its sort is unchecked against measurements", "r²SCAN": -3.38, "RPBE": -3.34, "PBEsol": -3.1}, {"member": "Ir(111), with a quarter layer of O in fcc hollows (2×2)", "note": "2p3/2 of Si in Cl2Si, bonded to 2 Cl, and to O and Ir of the surface; counted from free Si2Cl6's Si bonded to 3 Cl and Si; its sort is unchecked against measurements", "r²SCAN": -2.0, "RPBE": -2.06, "PBEsol": -1.89}], "agreement": {"margin": 0.1, "all methods": {"on_each_member's_sign": {"agree": 3, "disagree": 0}, "on_each_pair's_order": {"agree": 3, "disagree": 0}}, "RPBE against r²SCAN": {"on_each_member's_sign": {"agree": 3, "disagree": 0}, "on_each_pair's_order": {"agree": 3, "disagree": 0}, "mean_difference": -0.04, "mean_absolute_difference_as_percent_of_the_mean_size": 2.9, "mean_absolute_difference_in_changes_between_members_as_percent_of_their_mean_size": 7.5}, "PBEsol against r²SCAN": {"on_each_member's_sign": {"agree": 3, "disagree": 0}, "on_each_pair's_order": {"agree": 3, "disagree": 0}, "mean_difference": 0.143, "mean_absolute_difference_as_percent_of_the_mean_size": 6.2, "mean_absolute_difference_in_changes_between_members_as_percent_of_their_mean_size": 12.8}}}, {"quantity": "Cl 2p3/2 binding energy from the Fermi level, in eV", "methods_and_checks": ["Plane-wave PAW DFT in VASP 6.6.1, as the difference of total energies with and without a core hole, corrected on a surface for the hole's periodic images. Each functional takes the same structure, which r²SCAN+rVV10 in our DFT code relaxed, mostly from a learned potential's proposal. Each element's binding energies are tied to one measured line, so the functionals' agreement on their size shows little, and it's their changes between members that test them. The runs have a frozen core, and on our test molecules r²SCAN's 2p shifts of Al, Si, P and S were on average 6 to 7% larger than all-electron PySCF's, by up to 0.6 eV, and some metals' were off by as large a share or more. A small shift whose initial- and final-state parts nearly cancel can be off by a larger one. A member with unlike atoms of an element gives the sort that its note names. Unless the quantity names an element, that atom can be of another element from one member to the next, as the one that binds comes first. Outside metals each face has its own zero, its vacuum level, so a change of binding energy between faces includes that of their potentials, and spectra wouldn't show it as it stands. Members can differ in their site and coverage, and their own records have the known errors."], "members": [{"member": "Mo(110), with half a layer of O in threefold hollows (2×1)", "note": "2p3/2 of Cl, bonded to 3 Mo of the surface; its sort is unchecked against measurements", "r²SCAN": 198.84, "RPBE": 198.9, "PBEsol": 198.96}, {"member": "Ru(0001), with a quarter layer of O in hcp hollows (2×2)", "note": "2p3/2 of Cl, bonded to 3 Ru of the surface; its sort is unchecked against measurements", "r²SCAN": 198.53, "RPBE": 198.61, "PBEsol": 198.69}, {"member": "Ir(111), with a quarter layer of O in fcc hollows (2×2)", "note": "2p3/2 of Cl, bonded to Ir of the surface; its sort is unchecked against measurements", "r²SCAN": 196.94, "RPBE": 197.08, "PBEsol": 197.13}], "agreement": {"margin": 0.1, "all methods": {"on_each_member's_sign": {"agree": 3, "disagree": 0}, "on_each_pair's_order": {"agree": 3, "disagree": 0}}, "RPBE against r²SCAN": {"on_each_member's_sign": {"agree": 3, "disagree": 0}, "on_each_pair's_order": {"agree": 3, "disagree": 0}, "mean_difference": 0.0933, "mean_absolute_difference_as_percent_of_the_mean_size": 0.0, "mean_absolute_difference_in_changes_between_members_as_percent_of_their_mean_size": 4.2}, "PBEsol against r²SCAN": {"on_each_member's_sign": {"agree": 3, "disagree": 0}, "on_each_pair's_order": {"agree": 3, "disagree": 0}, "mean_difference": 0.157, "mean_absolute_difference_as_percent_of_the_mean_size": 0.1, "mean_absolute_difference_in_changes_between_members_as_percent_of_their_mean_size": 3.7}}}, {"quantity": "shift from free Si2Cl6's Cl bonded to Si, in eV", "methods_and_checks": ["Plane-wave PAW DFT in VASP 6.6.1, as the difference of total energies with and without a core hole, corrected on a surface for the hole's periodic images. Each functional takes the same structure, which r²SCAN+rVV10 in our DFT code relaxed, mostly from a learned potential's proposal. Each element's binding energies are tied to one measured line, so the functionals' agreement on their size shows little, and it's their changes between members that test them. The runs have a frozen core, and on our test molecules r²SCAN's 2p shifts of Al, Si, P and S were on average 6 to 7% larger than all-electron PySCF's, by up to 0.6 eV, and some metals' were off by as large a share or more. A small shift whose initial- and final-state parts nearly cancel can be off by a larger one. A member with unlike atoms of an element gives the sort that its note names. Unless the quantity names an element, that atom can be of another element from one member to the next, as the one that binds comes first. Outside metals each face has its own zero, its vacuum level, so a change of binding energy between faces includes that of their potentials, and spectra wouldn't show it as it stands. Members can differ in their site and coverage, and their own records have the known errors."], "members": [{"member": "Mo(110), with half a layer of O in threefold hollows (2×1)", "note": "2p3/2 of Cl, bonded to 3 Mo of the surface; counted from free Si2Cl6's Cl bonded to Si; its sort is unchecked against measurements", "r²SCAN": -2.52, "RPBE": -2.53, "PBEsol": -2.31}, {"member": "Ru(0001), with a quarter layer of O in hcp hollows (2×2)", "note": "2p3/2 of Cl, bonded to 3 Ru of the surface; counted from free Si2Cl6's Cl bonded to Si; its sort is unchecked against measurements", "r²SCAN": -2.72, "RPBE": -2.7, "PBEsol": -2.43}, {"member": "Ir(111), with a quarter layer of O in fcc hollows (2×2)", "note": "2p3/2 of Cl, bonded to Ir of the surface; counted from free Si2Cl6's Cl bonded to Si; its sort is unchecked against measurements", "r²SCAN": -3.8, "RPBE": -3.79, "PBEsol": -3.56}], "agreement": {"margin": 0.1, "all methods": {"on_each_member's_sign": {"agree": 3, "disagree": 0}, "on_each_pair's_order": {"agree": 3, "disagree": 0}}, "RPBE against r²SCAN": {"on_each_member's_sign": {"agree": 3, "disagree": 0}, "on_each_pair's_order": {"agree": 3, "disagree": 0}, "mean_difference": 0.00667, "mean_absolute_difference_as_percent_of_the_mean_size": 0.4, "mean_absolute_difference_in_changes_between_members_as_percent_of_their_mean_size": 2.3}, "PBEsol against r²SCAN": {"on_each_member's_sign": {"agree": 3, "disagree": 0}, "on_each_pair's_order": {"agree": 3, "disagree": 0}, "mean_difference": 0.247, "mean_absolute_difference_as_percent_of_the_mean_size": 8.2, "mean_absolute_difference_in_changes_between_members_as_percent_of_their_mean_size": 6.3}}}, {"quantity": "shift from the substrate's own line, of a surface atom that the species has changed, in eV", "methods_and_checks": ["Plane-wave PAW DFT in VASP 6.6.1, as the difference of total energies with and without a core hole, corrected on a surface for the hole's periodic images. Each functional takes the same structure, which r²SCAN+rVV10 in our DFT code relaxed, mostly from a learned potential's proposal. Each element's binding energies are tied to one measured line, so the functionals' agreement on their size shows little, and it's their changes between members that test them. The runs have a frozen core, and on our test molecules r²SCAN's 2p shifts of Al, Si, P and S were on average 6 to 7% larger than all-electron PySCF's, by up to 0.6 eV, and some metals' were off by as large a share or more. A small shift whose initial- and final-state parts nearly cancel can be off by a larger one. A member with unlike atoms of an element gives the sort that its note names. Unless the quantity names an element, that atom can be of another element from one member to the next, as the one that binds comes first. Outside metals each face has its own zero, its vacuum level, so a change of binding energy between faces includes that of their potentials, and spectra wouldn't show it as it stands. Members can differ in their site and coverage, and their own records have the known errors."], "members": [{"member": "Mo(110), with half a layer of O in threefold hollows (2×1)", "note": "3d5/2 of surface Mo bonded to O and 10 Mo, and to Cl of the species; its sort is unchecked against measurements", "r²SCAN": 0.22, "RPBE": 0.17, "PBEsol": 0.18}, {"member": "Ru(0001), with a quarter layer of O in hcp hollows (2×2)", "note": "3d5/2 of surface Ru bonded to O and 9 Ru, and to Si of the species; its sort is unchecked against measurements", "r²SCAN": -0.26, "RPBE": -0.23, "PBEsol": -0.22}, {"member": "Ir(111), with a quarter layer of O in fcc hollows (2×2)", "note": "4f7/2 of surface Ir bonded to 9 Ir, and to Si of the species; its sort is unchecked against measurements", "r²SCAN": -0.19, "RPBE": -0.2, "PBEsol": -0.21}], "agreement": {"margin": 0.1, "all methods": {"on_each_member's_sign": {"agree": 3, "disagree": 0}, "on_each_pair's_order": {"agree": 2, "disagree": 0, "too_close_to_tell": 1}}, "RPBE against r²SCAN": {"on_each_member's_sign": {"agree": 3, "disagree": 0}, "on_each_pair's_order": {"agree": 2, "disagree": 0, "too_close_to_tell": 1}, "mean_difference": -0.01, "mean_absolute_difference_as_percent_of_the_mean_size": 13.4, "mean_absolute_difference_in_changes_between_members_as_percent_of_their_mean_size": 16.7}, "PBEsol against r²SCAN": {"on_each_member's_sign": {"agree": 3, "disagree": 0}, "on_each_pair's_order": {"agree": 2, "disagree": 0, "too_close_to_tell": 1}, "mean_difference": -0.00667, "mean_absolute_difference_as_percent_of_the_mean_size": 14.9, "mean_absolute_difference_in_changes_between_members_as_percent_of_their_mean_size": 16.7}}}]}